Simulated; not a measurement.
{"material": "amorphous Si₅₀Ti₂₅Zr₂₅ oxide", "nominal_atomic_percent": {"O": 66.67, "Si": 16.67, "Ti": 8.33, "Zr": 8.33}, "how_its_cells_were_made": "The learned potential PET-MAD-S 1.6 cooled 6 melts of about 100 atoms (starting temperature 3600 to 4300 K) at 79 to 95 K/ps, with its pressure corrected to DFT's, to 45% of their starting temperature, and then to 300 K in a few ps. VASP, in r²SCAN+rVV10 without spin, then relaxed each glass's atoms and volume at 0 K. Springs kept the hot anions from pairing. So fast a quench leaves more disorder than a real glass has, and the composition may really crystallise or unmix.", "cell": "Number 4 of 6. One cell's values scatter about the glass's.", "atoms_in_the_cell": {"O": 66, "Si": 17, "Ti": 8, "Zr": 8}, "structure": {"method": "A learned potential's quench, last relaxed in r²SCAN+rVV10 by our DFT code.", "cubic_cell_side_angstrom": 11.152, "positions_angstrom": {"O": [[9.29, 8.61, 9.43], [6.54, 1.68, 11.11], [0.46, 5.02, 5.41], [2.5, 4.93, 2.89], [8.01, 7.48, 7.45], [9.72, 1.79, 2.99], [0.07, 1.53, 0.89], [4.9, 3.39, 9.97], [1.47, 1.61, 9.45], [7.25, 9.91, 8.2], [1.05, 3.2, 7.26], [2.12, 4.11, 9.47], [9.72, 4.06, 7.21], [6.65, 5.46, 5.89], [7.66, 4.97, 9.04], [8.58, 0.14, 10.83], [8.56, 3.46, 0.96], [10.83, 6.23, 2.9], [9.59, 9.69, 7.08], [2.08, 10.94, 0.81], [7.04, 1.81, 2.67], [3.87, 1.21, 11.02], [6.13, 4.42, 3.74], [10.78, 10.24, 2.01], [4.6, 10.29, 7.02], [5.98, 1.69, 8.26], [4.88, 2.18, 5.35], [9.55, 6.6, 0.09], [2.3, 3.01, 0.98], [3.36, 9.38, 9.53], [3.32, 5.08, 5.5], [10.41, 4.35, 10.15], [7.19, 7.61, 10.57], [8.96, 6.34, 5.13], [0.93, 5.3, 0.68], [8.71, 3.47, 4.77], [8.21, 0.88, 4.88], [4.96, 3.13, 1.43], [3.05, 10.03, 4.39], [1.89, 8.85, 2.26], [4.77, 8.01, 0.56], [1.08, 1.14, 3.43], [8.28, 5.32, 2.65], [5.0, 10.18, 1.83], [1.78, 6.99, 9.72], [5.33, 7.63, 8.22], [8.62, 2.15, 9.05], [0.93, 9.26, 7.82], [4.22, 8.01, 3.25], [10.74, 1.81, 5.39], [6.12, 5.56, 0.71], [6.61, 7.84, 2.08], [3.48, 2.4, 7.97], [11.07, 7.96, 5.75], [8.88, 8.91, 0.92], [5.3, 4.24, 7.54], [0.41, 5.65, 8.01], [5.87, 10.96, 4.25], [2.31, 1.11, 5.73], [0.69, 9.1, 10.97], [8.15, 10.79, 2.54], [2.06, 7.44, 4.44], [9.34, 8.67, 3.57], [0.35, 10.51, 5.46], [5.64, 10.48, 9.98], [0.28, 3.6, 2.44]], "Si": [[9.28, 9.6, 2.28], [4.96, 2.91, 8.42], [9.33, 2.01, 4.62], [7.17, 0.51, 3.67], [8.54, 8.89, 8.0], [0.99, 9.76, 1.26], [1.64, 4.29, 1.71], [11.09, 9.36, 6.53], [5.03, 2.37, 0.05], [2.76, 8.66, 3.64], [0.89, 0.83, 5.07], [2.02, 2.82, 8.47], [0.1, 1.96, 2.46], [6.21, 7.13, 0.61], [8.79, 7.95, 10.8], [0.1, 4.5, 6.91], [5.18, 8.61, 2.13]], "Ti": [[1.62, 8.7, 9.42], [1.79, 1.53, 0.07], [5.21, 9.4, 8.42], [9.09, 3.87, 8.93], [7.91, 5.07, 4.49], [0.87, 5.37, 9.77], [1.97, 5.63, 4.52], [10.23, 7.25, 4.29]], "Zr": [[7.33, 0.62, 9.32], [9.94, 5.16, 1.35], [8.39, 1.43, 1.08], [4.17, 0.26, 5.41], [6.69, 4.03, 1.88], [4.12, 10.32, 0.04], [5.03, 4.09, 5.46], [6.64, 6.11, 7.8]]}}, "density": {"method": "The volume that VASP's r²SCAN+rVV10 gave after the learned potential's quench.", "known_error": "It was 4% from the measured density (root mean square) in 45 oxide glasses and dense films.", "g_per_cm3": 3.17}, "thermal_conductivity": {"method": "Calculated by the harmonic theory of Allen and Feldman, in r²SCAN+rVV10 without spin, by our plane-wave PAW DFT code. That relaxed the cell's atoms again at its volume, to 0.003 eV/Å, and found its force constants by perturbation theory, at 500 eV and Γ. They were interpolated to 4×4×4 wavevectors, with the long-ranged forces of the Born charges. A mode's diffusivity sums its couplings to the others by the heat flux, and we gave that sum's delta function a Gaussian's standard deviation of 1.3 meV, which is four spacings of the lower half of the modes. The modes have Bose–Einstein statistics, and the structure is frozen at every temperature. Anharmonicity, the long free paths of sound waves, any electrons' heat and a film's interfaces are left out.", "known_error": "It usually reads low, and it failed its check on films. For about 55 bulk oxide glasses at room temperature, it gave a median 0.8 of the measured value, and 0.65 to 1.1 for eight in ten. About a quarter of those were measured as diffusivities, which we multiplied by our own heat capacities. For 19 oxide and nitride films the median was 0.8 too, but that range was 0.5 to 1.6, and it predicted the changes between one laboratory's films no better than assuming none. In–Zn and In–Ga–Zn oxides read 0.45 to 0.75, and no oxide of Hf or Zr could be checked. Other temperatures are nearly unchecked, and the cold values can be much lower still, as Si₃N₄'s was at 100 K.", "at_300_k_w_per_m_k": 0.77, "along_x_y_and_z_at_300_k_w_per_m_k": [0.731, 0.809, 0.77], "by_temperature_w_per_m_k": {"100 K": 0.401, "150 K": 0.543, "200 K": 0.641, "250 K": 0.714, "300 K": 0.77, "400 K": 0.848, "500 K": 0.896, "600 K": 0.928}}, "dielectric_response": {"method": "Perturbation theory in r²SCAN+rVV10 by our DFT code, on a shifted 2×2×2 mesh, with the ions' part from the harmonic modes at Γ. One soft mode can dominate that part in a cell.", "known_error": "These weren't themselves checked against measurements. In 356 oxide cells both constants were a median 2% above those of a method in VASP, whose static constant erred by about 25% against measured oxides. That one was 1.6 to 1.8 times too high for five of nine films with much La or Zr, and only 0.4 to 0.6 of the four highest measured constants, those of Nb₂O₅, SrTa₂O₆, LaLuO₃ and a bismuth borate.", "electronic_dielectric_constant": 3.15, "static_dielectric_constant": 8.76, "mean_born_charges_e": {"O": -2.01, "Si": 3.5, "Ti": 4.25, "Zr": 4.87}}, "run_times": ["r²SCAN+rVV10 relaxation, perturbation theory with a field and Allen–Feldman sums in our DFT code (99 atoms): 438 s on 16 vCPUs (AMD EPYC)."]}